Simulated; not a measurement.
{"formula": "K2AgSbS4", "space_group": "Pnn2", "property": "point defect", "of": {"defect": "Ag on K's site", "site": ["K", "2a", 0, 0, 0]}, "method": {"name": "HSE06 supercell at one k-point, with the atoms held where r²SCAN+rVV10 left them after a search in PBEsol, and corrected for its size", "program": "VASP 6.6.1, with our DFT code for the band gap and the permittivities, and pydefect 0.10.1 for the correction"}, "notes": ["Charges from +2 to −2 were calculated, in a supercell of 64 atoms whose images lie 12.9 Å apart. There, at one mean-value k-point, away from Γ, VASP relaxed 20 defect structures with PBEsol, and then, with r²SCAN+rVV10, the best at each charge that the defect held. A relaxation stops, often at its first step in the second functional, once it is predicted to gain under 4 meV more in the first or 8 meV in the second, and that gain is counted. One that runs out of steps may have up to 50 meV left. The size correction (after Kumagai and Oba) uses a static permittivity of 8.4 to 8.9 by axis. Of two sites it is on the one that is lowest at a charge of 0, by 0.02 eV in PBEsol. Its other charges were started only there, and on another site its levels may differ.", "The remaining notes are on the crystal's structure and ground state.", "r²SCAN+rVV10 puts Cu's and Ag's filled d levels too high, so such a compound's gap is typically 0.6 to 1.1 eV too narrow, and can close."], "caution": "Some of these results are doubtful; see the notes after them.", "structure": {"cell": {"a": 10.212, "b": 10.494, "c": 7.852}, "sites": [["K", "2a", 0, 0, 0], ["K", "2b", 0, 0.5, 0.3376], ["K", "4c", 0.2548, 0.2291, 0.4994], ["Ag", "2a", 0, 0, 0.5125], ["Ag", "2b", 0, 0.5, 0.7968], ["Sb", "4c", 0.2281, 0.7742, 0.5001], ["S", "4c", 0.0449, 0.7974, 0.3196], ["S", "4c", 0.075, 0.2783, 0.8438], ["S", "4c", 0.2145, 0.9486, 0.6881], ["S", "4c", 0.2182, 0.577, 0.64]], "relaxed_in": "r²SCAN+rVV10", "starting_structure": "a measured one from the Crystallography Open Database"}, "values": {"host_band_gap_eV": 2.2, "stable_charges": [0, -2], "further_charges_may_be_stable": true, "transition_levels": [{"charges": "0/-2", "above_valence_band_eV": 1.93, "below_conduction_band_eV": 0.27}]}, "ground_state": {"method": "r²SCAN+rVV10", "program": "our DFT code", "energy_above_hull_meV_per_atom": 2, "magnetic_order": "none"}, "notes_on_the_results": {"notes": ["VASP then ran HSE06 on four of the defect's structures and on the perfect cell, with the atoms held. Those are the states that were stable in r²SCAN or might become so, with any other spin that lay lowest in PBEsol but that neither of the two could hold, and the hybrid hasn't tested any other charge. The valence-band top is the perfect cell's highest level, moved by r²SCAN's step from its k-point to the true top, and the gap of 2.2 eV is HSE06's by our DFT code. These values leave out spin–orbit coupling, which hardly changes the ground state's gap.", "The study in r²SCAN has these doubts. At a charge of +1 no opposite charge draws the hole, and the perfect crystal may trap one about as deeply, as it did in about half of our other such cases. So that charge's energy and levels aren't settled. Whether a charge more positive than 0 is stable isn't known, since that turns on an energy that this method can't give. The hybrid ran only on its structures, so a level beside a charge of +1 isn't settled here either.", "As the Fermi level rises through the gap, the defect's charge goes from 0 to −2. (0/−2) lies 1.93 eV above the valence-band top and 0.27 eV below the conduction-band bottom. It takes more than one electron at once (negative U), and there the charge −1 lies 0.18 eV higher. No positive state was found to be stable in the gap.", "Counting from the valence-band top, the study from r²SCAN+rVV10's energies, in the same gap, has (+1/0) at 0.07 eV; (0/−2) at 1.73 eV. That study's energy at a charge of +1 isn't plain r²SCAN's, whose self-interaction tends to spread a carrier. The trapped hole's energy is taken from its orbital, as calculated in the same structure without that carrier. Not all of that study's levels are settled.", "At a charge of 0, it has 4 S at 2.43 to 3.28 Å and 1 Ag at 2.96 Å, where K had 8 S at 3.18 to 3.33 Å, 2 K at 3.79 Å and 1 Ag at 3.83 Å (of which 2 K are now 4.00 to 4.26 Å away, 1 Ag is now 5.51 Å away and 4 S are now 4.29 to 5.12 Å away), and lies 2.0 Å off the site, and one Ag atom has moved 0.9 Å away from the defect's site. At a charge of −2, it has 3 S at 2.39 to 2.59 Å, 1 Ag at 2.89 Å and 1 K at 3.77 Å, where K had 8 S at 3.18 to 3.33 Å, 2 K at 3.79 Å and 1 Ag at 3.83 Å (of which 1 K is now 4.31 Å away, 1 Ag is now 5.70 Å away and 5 S are now 3.70 to 5.44 Å away), and lies 2.1 Å off the site, and one S atom has moved 1.1 Å off its site.", "In HSE06 some of the charge is in a band at a charge of +1, so that state is left out.", "It didn't settle on every site, so a lower one may have been missed. Where Ag has a partly filled d or f shell, its levels are less sure, since its structures and spins come from semilocal functionals, and a hybrid too can misplace such a shell. That near the conduction-band bottom, and at so high a charge, (0/−2) may not lie in the gap at all, given the error of the correction for the cell's size.", "At a charge of 0 and −2 it has moved so far that it is really an interstitial beside a vacancy. An electron that might trap itself beside it wasn't sought. Only the nearest neighbours are listed, so longer bonds may be left out.", "In the study in r²SCAN, the last electron at a charge of −2 is bound hardly more deeply, if at all, than one that traps itself in the perfect crystal, which gains 0.42 eV with its self-interaction avoided. So it may belong or pass to the host, and that charge may not be stable."], "on_the_method": {"known_error": "This sort of defect wasn't checked systematically, but donors' levels deeper than 0.1 eV were 0.3 eV from measured ones on average, and anion vacancies' 0.5 eV."}}, "run_times": {"this_property": ["Our DFT code, r²SCAN single point (32 atoms, 3×3×3 k-mesh): 34 s on 4 vCPUs (AMD EPYC).", "Our DFT code, r²SCAN single point (32 atoms, 54 k-points): 22 s on 16 vCPUs (AMD EPYC).", "Our DFT code, r²SCAN single point with band energies, 3 runs (32 atoms): from 17 s (36 k-points, bands at 4 k-points) to 43 s (3×3×3 k-mesh, bands at 47 k-points) on 16 vCPUs, summing to 85 s.", "Our DFT code, HSE06 single point with band energies (32 atoms, 12 k-points, bands at 2 k-points): 3.9 min on 32 vCPUs (Intel Xeon).", "Our DFT code, r²SCAN DFPT Γ-point phonons, permittivity and Born charges with their ground state (32 atoms, 24 k-points, further k-points of its own for the field's response): 3.7 min on 16 vCPUs (AMD EPYC).", "pydefect, finite-size charge corrections, 27 runs: 2 s each on 4 vCPUs, summing to 54 s.", "Its runs, timed or not, include those on the perfect crystal, and the semilocal search for the defect's structures."]}}